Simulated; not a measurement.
{"formula": "BaPuO2N", "space_group": "P4/mmm", "property": "orbital make-up of the electronic states", "method": {"name": "r²SCAN, with Löwdin's projections of the states", "program": "our DFT code", "known_error": "In our tests on 61 crystals, our DFT code and VASP agreed within 0.05 eV on a centre and 1 point on a share nine times in ten, but another choice of orbitals often changes a share by 10 to 60% of itself, and typically moves a centre by 0.1 eV, or by 0.3 for an early metal's d and 0.7 for a metal's p."}, "notes": ["Our DFT code projects the states on free atoms' orbitals, made orthogonal by Löwdin's method, and our own script averages over energy, so counts and shares are approximate.", "A shell's centre is the mean energy of the middle 80% of its filled states, over all its element's atoms, and its marks are the means around their 10% and 90% points. Its count includes its share of the bonds, so a formally empty shell has one too.", "What a shell has below the lowest energy that is counted, as in the 2s bands of N, O and F, is left out, so its count can be short.", "Energies are from the valence-band top, and states are counted down to −12 eV, or −17 for Ba 5p. A shell may have gaps between its marks, so its centre is a mean and needn't be a level. Weight in a distant band can pull a mark far out, and the centre too.", "In reality the 5f states of Pu are much changed by spin–orbit coupling and by correlation, which are left out, so their figures are only a rough guide.", "The shares of the highest filled and the lowest empty state are means over any states that are degenerate with them. Those within 0.3 eV can differ, since a flatter band nearby can outweigh that state.", "The rest of the states lies in shells that aren't named, such as most elements' outer s, or in no orbital, as between the atoms. Most metals' empty p shells aren't projected on, so their neighbours' counts and shares take in part of that weight.", "The empty d shell of Ba is projected on for the shares, and not for the counts.", "The d shells of Ba and Pu are wide enough to take in part of the neighbours' states, so their weight in the filled states can be too high.", "These states are calculated without spin–orbit coupling, which would split Ba 5p.", "The remaining notes are on the crystal's structure and ground state.", "A partly filled 5f shell has several states in r²SCAN, and a calculation can end in one that is up to 0.1 eV per atom above the lowest, with another gap and another ranking of the magnetic orders.", "r²SCAN puts the filled 5f levels of plutonium too high and the empty ones too low, so the real gap may be much wider than r²SCAN's, as it was by 1.5 to 2 eV in our tests of three dioxides.", "The ground state's two gaps alone don't show whether spin–orbit coupling has inverted the bands.", "With spin–orbit coupling a gap in r²SCAN is usually too narrow, unless the bands are inverted, so it needn't be nearer the real one than the gap without.", "r²SCAN can choose the wrong magnetic order, or give one to a crystal that really has none."], "caution": "The crystal's structure or ground state is in some doubt; see the notes after the results.", "values": {"filled_shells": {"Ba 5p": {"electrons_per_atom": 5.9, "centre_eV": -12.76, "lower_mark_eV": -13.0, "upper_mark_eV": -11.9}, "Pu 6d": {"electrons_per_atom": 1.6, "centre_eV": -3.98, "lower_mark_eV": -5.1, "upper_mark_eV": -2.4}, "Pu 5f": {"electrons_per_atom": 5.0, "centre_eV": -1.55, "lower_mark_eV": -3.7, "upper_mark_eV": -0.4}, "O 2p": {"electrons_per_atom": 4.8, "centre_eV": -3.48, "lower_mark_eV": -4.7, "upper_mark_eV": -1.9}, "N 2p": {"electrons_per_atom": 3.8, "centre_eV": -2.58, "lower_mark_eV": -4.1, "upper_mark_eV": -1.5}}, "shares_within_0.3_eV_of_the_valence_band_top_percent": {"Pu 5f": 73, "O 2p": 15, "N 2p": 6, "Ba 5d": 2, "Pu 6d": 2, "the rest": 2}, "shares_within_0.3_eV_of_the_conduction_band_bottom_percent": {"Pu 5f": 86, "N 2p": 6, "O 2p": 3, "Ba 5d": 2, "Pu 6d": 2, "the rest": 1}, "shares_of_the_highest_filled_state_percent": {"Pu 5f": 68, "O 2p": 18, "N 2p": 11, "the rest": 3}, "shares_of_the_lowest_empty_state_percent": {"Pu 5f": 92, "N 2p": 3, "Ba 5d": 3, "O 2p": 2, "the rest": 1}}, "structure": {"cell": {"a": 4.426, "c": 4.173}, "sites": [["Ba", "1a", 0, 0, 0], ["Pu", "1d", 0.5, 0.5, 0.5], ["O", "2e", 0, 0.5, 0.5], ["N", "1c", 0.5, 0.5, 0]], "relaxed_in": "r²SCAN", "starting_structure": "a calculated one from the Alexandria database"}, "ground_state": {"method": "r²SCAN", "program": "our DFT code", "energy_above_hull_meV_per_atom": 51, "magnetic_order": "ferrimagnetic"}, "notes_on_the_results": {"notes": ["The highest energy at which Ba 5p holds most of the states is −12.28 eV, and the next band begins 0.15 eV above that.", "The remaining notes are on the crystal's structure and ground state.", "The ground state's moments on plutonium are the spins alone, without the orbital moments that spin–orbit coupling brings. The real moments on plutonium, and their order, may be quite different, or they may vanish.", "In its magnetic order, a distortion strains the crystal by up to 0.4% and shifts atoms by up to 0.06 Å, which is averaged out in the structure that is given."]}, "run_times": {"this_property": ["Our DFT code, r²SCAN single point with density of states, 2 runs (10 atoms, 175 k-points, 1,053-point k-mesh for the density of states, spin-polarised): 18 to 49 s each on 16 vCPUs.", "Of these, the runs added for the analysis of the shells (methods run: r²SCAN) used 4.8 vCPU-minutes.", "Of these, the runs added for the analysis of the band edges (methods run: r²SCAN) used 13 vCPU-minutes.", "A calculation may also rest on runs that weren't added for it."]}}